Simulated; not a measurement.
{"formula": "Ge0.938Pb0.062Se", "space_group": "Pnma", "property": "random alloy", "of": {"alloy": "Ge1-xPbxSe", "x": 0.062}, "method": {"name": "r²SCAN+rVV10 on a special quasirandom cell of 96 atoms, at 0 K and without the entropy of mixing; the gap is HSE06's without spin–orbit coupling, self-consistent on one k-point, plus what a dense mesh adds in the end members, and with degenerate band edges averaged", "program": "The DFT code, and icet 4.0 for the arrangement", "known_error": "In our tests on 150 semiconductors to which it gave 1 to 4 eV, HSE06 missed the measured gap by 0.3 eV on average, and was up to about 1 eV too narrow in ionic ones."}, "notes": ["A point with no name holds a band edge of an end member, and in the alloy may lie on a valley's slope.", "In our tests two codes' mixing energies differed by up to 1.3 meV per atom, which here would be 0.04 eV in the interaction parameter.", "The cell holds only 3 Pb atoms, so it is a rough stand-in for a random alloy.", "The distances are means over each shared site's 3 nearest atoms.", "The formation energy is relative to diamond Ge, fcc Pb and trigonal Se.", "Coordinates of k are in the reciprocal axes of the conventional cell."], "caution": "Some of these results are doubtful; see the notes after them.", "values": {"band_gap_eV": 1.4, "band_gap_with_spin_orbit_eV": 1.36, "gap_type": null, "valence_top_at": "Γ", "conduction_bottom_at": "Γ", "gaps_to_the_conduction_edge_at_other_points_eV": {"near k = (0, 0.38, 0)": 1.47, "near k = (0, 0.31, 0.23)": 1.56, "zone-boundary point k = (0, 0.5, 0)": 1.7, "near k = (0, 0, 0.32)": 1.82}, "bowing_at_this_x_eV": null, "end_members_gaps_in_this_structure_eV": {"GeSe": 1.36}, "mixing_energy_meV_per_atom": 5.0, "interaction_parameter_eV_per_shared_site": 0.171, "formation_energy_eV_per_atom": -0.237, "density_g_per_cm3": 5.52, "volume_Å3_per_atom": 24.09, "volume_above_vegards_law_percent": 0.5, "mean_nearest_neighbour_distances_Å": {"Ge–Se": 2.56, "Pb–Se": 2.86}}, "structure": {"cell": {"a": 11.065, "b": 3.828, "c": 4.55}, "sites": [[{"Ge": 0.938, "Pb": 0.062}, "4c", 0.1249, 0.25, 0.1164], ["Se", "4c", 0.3518, 0.25, 0.9926]], "relaxed_in": "r²SCAN+rVV10", "starting_structure": "one between the relaxed GeSe and PbSe, both begun in the structure of GeSe, which is a measured one from the Crystallography Open Database"}, "ground_state": {"method": "r²SCAN+rVV10", "program": "dft", "energy_above_hull_meV_per_atom": 33}, "notes_on_the_results": {"notes": ["The direct and indirect gaps are too close to tell which is the smaller.", "The gap with spin–orbit coupling is HSE06's, less the 0.04 eV that the coupling takes from r²SCAN+rVV10's gap in this cell.", "The bowing has no value, since the end members' structures differ too much. Taken as they stand, the gaps would give 2.81 eV.", "That figure is of the gap at Γ, which is 1.36 eV in GeSe and 4.71 in PbSe.", "In the form that it relaxes to, PbSe has a gap of 0.73 eV.", "PbSe relaxes far from this structure, into space group Fm-3m, and the mixing energy and Vegard's law are taken from that form.", "Among measured and predicted phases the hull is of GeSe (R-3m), Pb2Ge2Se5 (P2_1/c) and Ge, and lies 28 meV per atom below those end members.", "The structure is the supercell's average, in GeSe's symmetry, and the atoms lie up to 0.30 Å from its sites. A learned potential took the relaxation's first steps, and DFT finished it.", "The GeSe on the hull lies 29 meV per atom below a measured form, which is in space group Pnma (COD 1528768)."]}, "run_times": {"this_property": ["r²SCAN+rVV10 single point (8 atoms, 50 k-points, spin-polarised): 8 s on 4 vCPUs (AMD EPYC 9R45).", "r²SCAN+rVV10 relaxation, 2 runs (8 atoms, 9 steps): 18 s (50 k-points) and 29 s (210 k-points) on 4 vCPUs.", "r²SCAN+rVV10 single point with band energies, 2 runs (8 atoms, 60 k-points): 6 s (bands at 11 k-points) and 15 s (bands at 84 k-points) on 4 vCPUs (Intel Xeon).", "The learned potential PET-MAD, first guess at the structure, which DFT may not use (8 atoms): 17 s on 4 vCPUs (Intel Xeon).", "r²SCAN+rVV10 single point, 5 runs: from 6 s (2 atoms, 9×9×9 k-mesh) to 30 s (8 atoms, 96 k-points) on 4 vCPUs, summing to 1.7 min.", "r²SCAN+rVV10 relaxation, 3 runs (8 atoms): from 13 s (36 k-points, 3 steps) to 31 s (24 k-points, 10 steps) on 4 vCPUs (Intel Xeon), summing to 73 s.", "r²SCAN+rVV10 relaxation, 2 runs: 30 s (8 atoms, 196 k-points, 4 steps) and 7.1 min (96 atoms, 2×2×2 k-mesh, 7 steps) on 16 vCPUs (Intel Xeon).", "r²SCAN+rVV10 single point with band energies, 4 runs: from 7 s (2 atoms, 7×7×7 k-mesh, bands at 5 k-points) to 14 s (8 atoms, 12 k-points, bands at 5 k-points) on 4 vCPUs (Intel Xeon), summing to 43 s.", "r²SCAN+rVV10 single point with band energies (96 atoms, 1 k-point, bands at 6 k-points): 46 s on 16 vCPUs (AMD EPYC).", "The learned potential PET-MAD, relaxations of the shaken end members, with the choice of their supercell (96 atoms): 28 s on 4 vCPUs (Intel Xeon).", "HSE06 single point with band energies, 4 runs (8 atoms, bands at 5 k-points): from 32 s to 52 s (both of those: 12 k-points) on 16 vCPUs (Intel Xeon), summing to 2.8 min.", "icet and the learned potential PET-MAD, search for a special quasirandom structure, and its relaxation to start DFT from (96 atoms): 70 s on 4 vCPUs (AMD EPYC).", "r²SCAN+rVV10+SOC single point with band energies, 2 runs (8 atoms, 12 k-points, bands at 5 k-points): 28 to 34 s each on 4 vCPUs (Intel Xeon).", "r²SCAN+rVV10+SOC single point with band energies (96 atoms, 1 k-point, bands at 1 k-point): 2.4 min on 16 vCPUs (Intel Xeon).", "HSE06 single point with unfolded bands (96 atoms, 1 k-point, bands at 5 k-points): 1.8 h on 32 vCPUs (Intel Xeon).", "Together these used 62 vCPU-hours.", "Its runs, timed or not, include those on its pure end members."]}}